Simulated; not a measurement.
{"formula": "SrFe2Ga9", "space_group": "P6/mmm", "property": "magnetic ordering temperature, exchange couplings and magnons", "method": {"name": "r²SCAN linear response, with a classical Monte Carlo", "program": "The DFT code and UppASD 6.0.2"}, "notes": ["The spins are turned slightly, with all the electrons free to relax, and the energy is mapped on E = −Σ J e·e over pairs of unit vectors, so a positive J favours parallel spins.", "The Curie–Weiss temperature is much rougher than an ordering temperature, and can have the wrong sign where couplings compete.", "A coupling's neighbours are the number of such pairs that an atom of its first site has, on average.", "The remaining notes are on the crystal's structure and ground state.", "r²SCAN puts the magnetic metals Cr, Fe and Co too low in energy beside many of their compounds, so one that has been made can seem unstable, most of all where that element is among its competing phases.", "r²SCAN can give a metal moments that are too large, or that the real one lacks, and can choose the wrong order."], "caution": "Some of these results are doubtful; see the notes after them.", "structure": {"cell": {"a": 7.976, "c": 3.759}, "sites": [["Sr", "1a", 0, 0, 0], ["Fe", "2c", "1/3", "2/3", 0], ["Ga", "3f", 0.5, 0, 0], ["Ga", "6m", 0.2062, 0.4124, 0.5]], "relaxed_in": "r²SCAN", "starting_structure": "a calculated one from the Alexandria database"}, "values": {"neel_temperature_K": 154, "mean_field_temperature_K": 289, "curie_weiss_temperature_K": -46, "model_keeps_the_order": true, "magnon_bandwidth_meV": 265, "fastest_magnon_speed_km_per_s": 100, "mean_spins_with_what_they_induce_μB": {"Fe": 0.88}, "chief_couplings": [{"pair": "Fe–Fe", "distance_Å": 3.76, "neighbours": 2, "spins": "parallel", "J_meV": 22.3}, {"pair": "Fe–Fe", "distance_Å": 4.6, "neighbours": 3, "spins": "opposed", "J_meV": -0.42}, {"pair": "Fe–Fe", "distance_Å": 5.94, "neighbours": 6, "spins": "opposed", "J_meV": -6.0}, {"pair": "Fe–Fe", "distance_Å": 7.52, "neighbours": 2, "spins": "parallel", "J_meV": 4.3}, {"pair": "Fe–Fe", "distance_Å": 7.98, "neighbours": 6, "spins": "parallel", "J_meV": -1.8}, {"pair": "Fe–Fe", "distance_Å": 8.82, "neighbours": 12, "spins": "parallel", "J_meV": -1.2}, {"pair": "Fe–Fe", "distance_Å": 8.82, "neighbours": 6, "spins": "opposed", "J_meV": 1.1}]}, "ground_state": {"method": "r²SCAN", "program": "dft", "energy_above_hull_meV_per_atom": 53, "magnetic_order": "antiferromagnetic"}, "notes_on_the_results": {"notes": ["In this calculation it is a metal.", "All of one atom's couplings add up to: Fe +74.6 meV. In such a sum each counts as positive where it favours this order. The model fades them out between 12 and 24 Å, and each sum is of the faded ones, though the chief couplings are given whole. In the model, parallel spins lie 43 meV per spin above this order, with the structure held.", "In the model this order is stable against every small turn, so no spiral, canting or other order lies lower.", "Moments this small change their size as they turn, which the model leaves out, so the temperatures may be wrong by a factor of two or more. Couplings that oppose this order cancel 35% of those that favour it. The Monte Carlo's figure is sensitive to errors in that share.", "The magnons are from linear spin-wave theory without anisotropy. The long waves' speed in the slowest direction couldn't be settled. The higher magnons would be broadened by the electrons' spin flips. The model holds these small moments at a fixed size, so its magnons may be far off.", "The response is on a k-mesh of 637 points, with a smearing of 0.1 eV.", "A metal's distant couplings converge slowly. In our test on 142 metals of up to 16 atoms, by the force theorem, a k-mesh 1.5 times as fine, with the couplings faded out by 36 Å, changed the mean-field temperature by a median 1%. It changed those stiffnesses and magnon speeds that we would give as values by a median 3%, and one in ten by over 14%, and it reversed the order's stability against small turns in 9 of the metals."]}, "run_times": {"this_property": ["r²SCAN single point (12 atoms, 112 k-points, spin-polarised, light settings): 9 s on 4 vCPUs (AMD EPYC).", "r²SCAN single point with exchange couplings (12 atoms, 637 k-points, spin-polarised): 9.5 min on 16 vCPUs (Intel Xeon).", "UppASD, classical Heisenberg Monte Carlo temperature scan with the model's ground state and spin waves (2 spins and 570 couplings per cell, supercells of some thousands of spins): 5.3 min on 2 vCPUs (Intel Xeon).", "Together these used 2.7 vCPU-hours."]}}